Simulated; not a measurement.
{"material": "Hf0.5Zr0.5O2 with Sc on 12.5% of the cation sites and Mo on 6.25% of the cation sites, stress-free", "wanted": "its permittivity, stiffness and piezoelectric constants", "series": ["Hf0.5Zr0.5O2 with 4 X on cation sites and 2 Mo on cation sites, in a cell of 32 formula units, stress-free: the element X changes", "Hf0.5Zr0.5O2 with 2n Sc on cation sites and n Mo on cation sites, in a cell of 32 formula units, stress-free: the number n changes", "Fluorite oxides with 4 Sc on cation sites and 2 Mo on cation sites, in a cell of 32 formula units, stress-free: the host changes"], "method": "Plane-wave PAW DFT in our DFT code, at 0 K, in a neutral periodic cell of 32 formula units, Hf13Zr13Sc4Mo2O64, with a smooth cutoff centred at 570 eV (510 in HSE06). Structures were searched with the learned potential PET-MAD, and relaxed on the forces of r²SCAN+rVV10. The cations are in one fixed quasi-random arrangement. The search for the tetragonal phase leans against forms in which Hf and Zr lose their eighth bond, so such a form can lie lower. The cell's edges are relaxed and its angles held, but for the monoclinic one. Values in r²SCAN, PBEsol, LDA and HSE06 are each relaxed again in that functional, on its own lattice. Gaps are between the last filled and the first empty level on four k-points that include Γ, after a search for lower electronic states. Optical permittivities and Born charges are by perturbation theory, on k-points that our DFT code refines. The ions' harmonic response, the stiffness and the Berry phases are by finite differences on the k-point (¼, ¼, ¼), and in HSE06 on those four points.", "definitions": "Permittivities are relative and at fixed strain, stiffnesses are at fixed field, and piezoelectric constants are the proper ones. All are those of one domain, with no part from moving walls, hopping defects or a change of phase. Axes 1, 2 and 3 are x, y and z, which lie along or near each cell's a, b and c. In the polar phase a is the long axis, and c points along the polarisation as counted from the fluorite structure. The tetragonal phase has a cell like the fluorite's, and its fourfold axis is that of its largest shift, which is usually a. d33f is along c, with the plane across it clamped. A mean is a third of the trace. The effective polar frequency is that at which one vibration with all the Born charges' strength would give the ions' part of the permittivity. The shifts are means along axis 3, for a field or a strain along it, and linearity is tested only there. Coordinations are Hoppe's effective ones.", "known_errors": ["Mean errors of r²SCAN+rVV10 against measurements at room temperature, with marks that were set beforehand: monoclinic and polar fluorites' static permittivity, 17% on 4 values (mark 25%); bulk yttria-stabilised zirconia's static permittivity, 21% on 4 values (mark 20%) and 44% on 1 change with doping, which misses; doped tetragonal and cubic films' static permittivity, 41% on 6 values (mark 25%), which misses; yttria-stabilised zirconia's optical permittivity, 9% on 1 value (mark 10%).", "For HfO2 and its alloys alone, the sizes were off by these amounts: static permittivity −31 to +145% (8 values).", "For ZrO2 and its alloys alone, the sizes were off by these amounts: static permittivity −11 to +27% (6 values); optical permittivity +9% (1 value).", "Laboratories differ by up to about half on these permittivities. Stiffnesses, piezoelectric constants, strained films and uncompensated vacancies weren't checked against measurements.", "Against denser k-meshes, in one or two doped cells, the semilocal permittivities, stiffnesses and e33 moved by 0.2% at most, and the shears' e by under 2%, but the one k-point splits tetragonal HfO2's two equal principal values by up to 6%.", "In 16 polar cells VASP, along our DFT code's patterns of shifts, differed on average by 2.9% in the ions' part of ε33, 3.7% in e33 and 0.6% in C33.", "In 3 doped hafnias, the standard deviation between two or three quasi-random arrangements was 0 to 2% in the monoclinic phase's mean static permittivity, 1 to 5% in the polar one's, 18 to 39% in the tetragonal one's and 7 to 43% in e33.", "In 5 doped zirconias, the standard deviation between two or three quasi-random arrangements was 0 to 1% in the monoclinic phase's mean static permittivity, 1 to 10% in the polar one's, 2 to 7% in the tetragonal one's and 3 to 32% in e33."], "doubts": ["Some of these results are doubtful; see the notes after them."], "phases": {"polar orthorhombic (Pca2₁)": {"mean_static_permittivity": {"r²SCAN+rVV10": 24.5, "r²SCAN": 25.5, "PBEsol": 26.0, "LDA": 24.4, "HSE06": 25.1}, "static_permittivity_11_22_33": {"r²SCAN+rVV10": [20.3, 26.4, 26.7], "r²SCAN": [20.6, 27.9, 28.1], "PBEsol": [21.7, 28.6, 27.7], "LDA": [20.8, 26.7, 25.6], "HSE06": [19.7, 27.3, 28.3]}, "mean_optical_permittivity": {"r²SCAN+rVV10": 5.08, "r²SCAN": 5.04, "PBEsol": 5.56, "LDA": 5.6, "HSE06": 4.64}, "e33_C_per_m2": {"r²SCAN+rVV10": -1.8, "r²SCAN": -1.8, "PBEsol": -1.71, "LDA": -1.83, "HSE06": -2.04}, "e31_C_per_m2": {"r²SCAN+rVV10": -2.36, "r²SCAN": -2.84, "PBEsol": -2.27, "LDA": -1.82, "HSE06": -3.34}, "e32_C_per_m2": {"r²SCAN+rVV10": -1.92, "r²SCAN": -1.99, "PBEsol": -1.85, "LDA": -1.77, "HSE06": -2.13}, "e15_C_per_m2": {"r²SCAN+rVV10": -0.42, "r²SCAN": -0.5, "PBEsol": -0.43, "LDA": -0.33, "HSE06": -0.58}, "e24_C_per_m2": {"r²SCAN+rVV10": 0.64, "r²SCAN": 0.57, "PBEsol": 0.68, "LDA": 0.74, "HSE06": 0.38}, "d33_pm_per_V": {"r²SCAN+rVV10": -2.8, "r²SCAN": -2.6, "PBEsol": -2.6, "LDA": -3.2, "HSE06": -3.6}, "d31_pm_per_V": {"r²SCAN+rVV10": -5.7, "r²SCAN": -8.7, "PBEsol": -5.6, "LDA": -3.1, "HSE06": -13.1}, "d32_pm_per_V": {"r²SCAN+rVV10": -2.6, "r²SCAN": -2.4, "PBEsol": -2.7, "LDA": -2.6, "HSE06": -2.2}, "d15_pm_per_V": {"r²SCAN+rVV10": -5.5, "r²SCAN": -7.6, "PBEsol": -5.9, "LDA": -3.9, "HSE06": -10.8}, "d24_pm_per_V": {"r²SCAN+rVV10": 7.6, "r²SCAN": 7.0, "PBEsol": 8.7, "LDA": 8.8, "HSE06": 4.6}, "d33f_pm_per_V": {"r²SCAN+rVV10": -4.93, "r²SCAN": -5.01, "PBEsol": -4.86, "LDA": -4.99, "HSE06": -5.89}, "C11_C22_C33_GPa": {"r²SCAN+rVV10": [323, 366, 368], "r²SCAN": [283, 360, 365], "PBEsol": [313, 350, 355], "LDA": [363, 374, 369], "HSE06": [247, 358, 363]}, "C23_C13_C12_GPa": {"r²SCAN+rVV10": [115, 88, 118], "r²SCAN": [111, 72, 101], "PBEsol": [114, 89, 116], "LDA": [124, 110, 140], "HSE06": [104, 51, 85]}, "C44_C55_C66_GPa": {"r²SCAN+rVV10": [85, 77, 116], "r²SCAN": [82, 66, 108], "PBEsol": [78, 72, 109], "LDA": [85, 84, 121], "HSE06": [82, 58, 105]}, "Hill_bulk_and_shear_moduli_GPa": {"r²SCAN+rVV10": [188, 102], "r²SCAN": [173, 96], "PBEsol": [183, 96], "LDA": [206, 105], "HSE06": [154, 92]}, "gap_eV": {"r²SCAN+rVV10": 2.06, "r²SCAN": 2.1, "PBEsol": 1.79, "LDA": 1.75, "HSE06": 3.31}, "lattice_constants_A": {"r²SCAN+rVV10": [5.254, 5.024, 5.053], "r²SCAN": [5.276, 5.037, 5.069], "PBEsol": [5.244, 5.019, 5.046], "LDA": [5.191, 4.978, 5.001], "HSE06": [5.274, 5.033, 5.064]}, "what_explains_them_in_r²SCAN+rVV10": {"volume_per_cation_site_A3": 33.34, "density_g_per_cm3": 7.629, "by_element": {"Sc": {"coordination": 6.4, "bond_A": 2.149, "bader_charge_e": 2.13, "mean_born_charge_e": 4.08, "shift_against_O_pm_per_MV_per_cm": 0.98, "shift_against_O_pm_per_percent_of_strain": -1.45}, "Hf": {"coordination": 6.7, "bond_A": 2.127, "bader_charge_e": 2.73, "mean_born_charge_e": 5.3, "shift_against_O_pm_per_MV_per_cm": 0.84, "shift_against_O_pm_per_percent_of_strain": -1.15}, "Zr": {"coordination": 6.6, "bond_A": 2.137, "bader_charge_e": 2.68, "mean_born_charge_e": 5.35, "shift_against_O_pm_per_MV_per_cm": 0.88, "shift_against_O_pm_per_percent_of_strain": -1.18}, "Mo": {"coordination": 5.2, "bond_A": 1.91, "bader_charge_e": 2.84, "mean_born_charge_e": 6.24, "shift_against_O_pm_per_MV_per_cm": 0.86, "shift_against_O_pm_per_percent_of_strain": -1.51}, "O": {"coordination": 3.2, "bond_A": 2.109, "bader_charge_e": -1.32, "mean_born_charge_e": -2.61}}, "largest_shear_stress_that_the_held_shape_leaves_GPa": 0.3, "anions'_mean_polar_shift_A": 0.266, "effective_polar_frequency_per_cm": 303, "ions'_part_of_the_permittivity_33": {"linear": 21.6, "between fields of ±1 MV/cm": 21.7}, "with_the_ions_clamped": {"e33_C_per_m2": 0.63, "C33_GPa": 438}, "ions'_part_of_e33_C_per_m2": {"linear": -2.42, "between strains of ±0.5%": -2.43}}}, "tetragonal (P4₂/nmc)": {"mean_static_permittivity": {"r²SCAN+rVV10": 41.6, "r²SCAN": 49.5, "PBEsol": 40.7, "LDA": 36.3, "HSE06": 39.1}, "static_permittivity's_principal_values": {"r²SCAN+rVV10": [23.1, 43.4, 58.2], "r²SCAN": [24.9, 51.2, 72.4], "PBEsol": [24.3, 41.9, 55.8], "LDA": [24.0, 39.5, 45.3], "HSE06": [22.3, 39.4, 55.6]}, "mean_optical_permittivity": {"r²SCAN+rVV10": 5.03, "r²SCAN": 4.99, "PBEsol": 5.51, "LDA": 5.55, "HSE06": 4.63}, "Hill_bulk_and_shear_moduli_GPa": {"r²SCAN+rVV10": [191, 60]}, "gap_eV": {"r²SCAN+rVV10": 2.58, "r²SCAN": 2.58, "PBEsol": 2.32, "LDA": 2.27, "HSE06": 3.83}, "lattice_constants_A": {"r²SCAN+rVV10": [5.179, 5.071, 5.058], "r²SCAN": [5.205, 5.082, 5.069], "PBEsol": [5.164, 5.07, 5.052], "LDA": [5.095, 5.028, 5.009], "HSE06": [5.186, 5.079, 5.062]}, "share_of_Hf_and_Zr_with_eight_bonds_of_those_that_vacancies_allow": {"r²SCAN+rVV10": 0.81, "r²SCAN": 0.81, "PBEsol": 0.58, "LDA": 0.88, "HSE06": 0.62}, "what_explains_them_in_r²SCAN+rVV10": {"volume_per_cation_site_A3": 33.21, "density_g_per_cm3": 7.66, "by_element": {"Sc": {"coordination": 6.7, "bond_A": 2.174, "bader_charge_e": 2.14, "mean_born_charge_e": 4.05, "shift_against_O_pm_per_MV_per_cm": 2.63}, "Hf": {"coordination": 6.6, "bond_A": 2.134, "bader_charge_e": 2.74, "mean_born_charge_e": 5.35, "shift_against_O_pm_per_MV_per_cm": 1.85}, "Zr": {"coordination": 6.8, "bond_A": 2.155, "bader_charge_e": 2.7, "mean_born_charge_e": 5.44, "shift_against_O_pm_per_MV_per_cm": 1.85}, "Mo": {"coordination": 4.2, "bond_A": 1.816, "bader_charge_e": 2.84, "mean_born_charge_e": 6.03, "shift_against_O_pm_per_MV_per_cm": 2.1}, "O": {"coordination": 3.2, "bond_A": 2.107, "bader_charge_e": -1.33, "mean_born_charge_e": -2.63}}, "largest_shear_stress_that_the_held_shape_leaves_GPa": 0.7, "anions'_mean_tetragonal_shift_along_a_b_c_A": [0.26, 0.08, 0.0], "effective_polar_frequency_per_cm": 221, "ions'_part_of_the_permittivity_33": {"linear": 48.5, "between fields of ±1 MV/cm": 48.3}}}, "monoclinic (P2₁/c)": {"mean_static_permittivity": {"r²SCAN+rVV10": 20.0, "r²SCAN": 20.4, "PBEsol": 21.1, "LDA": 19.9, "HSE06": 19.8}, "static_permittivity's_principal_values": {"r²SCAN+rVV10": [16.0, 20.9, 23.1], "r²SCAN": [16.3, 21.3, 23.7], "PBEsol": [16.9, 21.9, 24.4], "LDA": [16.0, 20.7, 23.0], "HSE06": [15.8, 20.4, 23.1]}, "mean_optical_permittivity": {"r²SCAN+rVV10": 4.98, "r²SCAN": 4.93, "PBEsol": 5.42, "LDA": 5.46, "HSE06": 4.53}, "Hill_bulk_and_shear_moduli_GPa": {"r²SCAN+rVV10": [165, 93]}, "gap_eV": {"r²SCAN+rVV10": 2.01, "r²SCAN": 1.98, "PBEsol": 1.71, "LDA": 1.73, "HSE06": 3.13}, "lattice_constants_A": {"r²SCAN+rVV10": [5.248, 5.087, 5.191], "r²SCAN": [5.293, 5.113, 5.186], "PBEsol": [5.258, 5.091, 5.177], "LDA": [5.196, 5.044, 5.143], "HSE06": [5.301, 5.118, 5.165]}, "what_explains_them_in_r²SCAN+rVV10": {"angles_deg": [90.0, 90.0, 99.1], "volume_per_cation_site_A3": 34.21, "density_g_per_cm3": 7.436, "by_element": {"Sc": {"coordination": 6.5, "bond_A": 2.146, "bader_charge_e": 2.12, "mean_born_charge_e": 4.01, "shift_against_O_pm_per_MV_per_cm": 0.61}, "Hf": {"coordination": 6.7, "bond_A": 2.124, "bader_charge_e": 2.72, "mean_born_charge_e": 5.27, "shift_against_O_pm_per_MV_per_cm": 0.56}, "Zr": {"coordination": 6.6, "bond_A": 2.134, "bader_charge_e": 2.68, "mean_born_charge_e": 5.29, "shift_against_O_pm_per_MV_per_cm": 0.54}, "Mo": {"coordination": 5.9, "bond_A": 1.952, "bader_charge_e": 2.85, "mean_born_charge_e": 6.34, "shift_against_O_pm_per_MV_per_cm": 0.56}, "O": {"coordination": 3.3, "bond_A": 2.115, "bader_charge_e": -1.32, "mean_born_charge_e": -2.59}}, "largest_shear_stress_that_the_held_shape_leaves_GPa": 0.5, "effective_polar_frequency_per_cm": 341, "ions'_part_of_the_permittivity_33": {"linear": 15.8, "between fields of ±1 MV/cm": 15.8}}}}, "changes": {"from": "Hf0.5Zr0.5O2, stress-free", "the polar phase's mean static permittivity": {"r²SCAN+rVV10": 1.6, "r²SCAN": 1.9, "PBEsol": 1.8, "LDA": 1.7, "HSE06": 2.4, "methods_agree_on_the_sign": "yes"}, "the polar phase's e33, in C/m²": {"r²SCAN+rVV10": -0.28, "r²SCAN": -0.43, "PBEsol": -0.27, "LDA": -0.22, "HSE06": -0.69, "methods_agree_on_the_sign": "yes"}, "the polar phase's d33 with its plane clamped, in pm/V": {"r²SCAN+rVV10": -1.05, "r²SCAN": -1.53, "PBEsol": -1.04, "LDA": -0.83, "HSE06": -2.57, "methods_agree_on_the_sign": "yes"}, "the tetragonal phase's mean static permittivity": {"r²SCAN+rVV10": -18.6, "r²SCAN": -27.8, "PBEsol": -22.7, "LDA": -9.9, "HSE06": -23.8, "methods_agree_on_the_sign": "yes"}, "the monoclinic phase's mean static permittivity": {"r²SCAN+rVV10": 1.5, "r²SCAN": 1.6, "PBEsol": 1.7, "LDA": 1.4, "HSE06": 1.7, "methods_agree_on_the_sign": "yes"}}, "r²SCAN+rVV10_structure_of_the_polar_phase": {"cell_A": [[10.507, 0.0, 0.0], [0.0, 10.048, 0.0], [0.0, 0.0, 10.106]], "fractional_positions": {"Sc": "0.9850 0.9925 0.0014; 0.4768 0.4909 0.4936; 0.5157 0.2614 0.2546; 0.2626 0.4900 0.7409", "Hf": "0.9867 0.9899 0.4998; 0.0142 0.7603 0.2493; 0.9863 0.4880 0.4998; 0.0190 0.2565 0.7474; 0.7375 0.7599 0.5005; 0.7343 0.2603 0.4988; 0.5150 0.7579 0.2492; 0.4837 0.4870 0.0107; 0.5126 0.2633 0.7543; 0.2654 0.9898 0.2497; 0.2318 0.7587 0.9988; 0.2317 0.7515 0.4947; 0.2340 0.2618 0.9999", "Zr": "0.0201 0.7571 0.7513; 0.9862 0.4907 0.0012; 0.0180 0.2538 0.2470; 0.7720 0.9955 0.7492; 0.7658 0.9932 0.2509; 0.7391 0.7576 0.0075; 0.7629 0.4890 0.2557; 0.7294 0.2536 0.0067; 0.4804 0.9940 0.0002; 0.4884 0.0026 0.4923; 0.2620 0.9940 0.7522; 0.2672 0.4895 0.2512; 0.2390 0.2593 0.5011", "Mo": "0.7667 0.4878 0.7526; 0.5103 0.7622 0.7376", "O": "0.8610 0.8511 0.8721; 0.8874 0.8544 0.6232; 0.8661 0.8549 0.3770; 0.8808 0.8515 0.1270; 0.9308 0.5792 0.8086; 0.8097 0.5848 0.5823; 0.9300 0.5923 0.3265; 0.8171 0.5892 0.0715; 0.8513 0.3631 0.8673; 0.8850 0.3571 0.6272; 0.8682 0.3535 0.3761; 0.8831 0.3550 0.1222; 0.9323 0.0949 0.8211; 0.8189 0.0902 0.5706; 0.9348 0.0882 0.3234; 0.8180 0.0916 0.0757; 0.6029 0.8656 0.8640; 0.6373 0.8926 0.6257; 0.6170 0.8894 0.3756; 0.6330 0.8969 0.1201; 0.6964 0.6371 0.8138; 0.5647 0.6663 0.5889; 0.6813 0.6585 0.3285; 0.5708 0.6573 0.0734; 0.6167 0.4018 0.8755; 0.6493 0.3974 0.6397; 0.6209 0.3958 0.3848; 0.6304 0.3951 0.1286; 0.6777 0.1536 0.8271; 0.5686 0.1664 0.5758; 0.6818 0.1559 0.3287; 0.5650 0.1603 0.0698; 0.3627 0.8559 0.8719; 0.3948 0.8531 0.6315; 0.3655 0.8543 0.3785; 0.3839 0.8545 0.1251; 0.4513 0.6190 0.8193; 0.3184 0.5942 0.5699; 0.4322 0.5926 0.3162; 0.3197 0.5918 0.0664; 0.3699 0.3679 0.8766; 0.3872 0.3538 0.6264; 0.3651 0.3583 0.3767; 0.3809 0.3535 0.1266; 0.4330 0.0925 0.8199; 0.3182 0.0843 0.5686; 0.4330 0.0881 0.3187; 0.3152 0.0878 0.0669; 0.1152 0.8953 0.8746; 0.1391 0.8883 0.6236; 0.1147 0.8943 0.3741; 0.1354 0.8896 0.1273; 0.1818 0.6556 0.8235; 0.0636 0.6579 0.5675; 0.1800 0.6591 0.3189; 0.0641 0.6594 0.0696; 0.1084 0.3866 0.8769; 0.1332 0.3931 0.6235; 0.1157 0.3931 0.3751; 0.1338 0.3972 0.1242; 0.1879 0.1641 0.8181; 0.0697 0.1555 0.5737; 0.1850 0.1582 0.3207; 0.0713 0.1605 0.0705"}}, "notes_on_the_results": {"doubts": ["In PBEsol and HSE06 the tetragonal cell has distorted with the cell's own period, and only 58 to 62% of the Hf and Zr that could have eight bonds keep them. That can halve its permittivity. The other methods are in a less distorted form."]}, "run_times": ["one phase's search with PET-MAD, and its r²SCAN+rVV10 relaxations in our DFT code, 6 runs (96 atoms): 189 to 424 s each on 8 vCPUs (AMD EPYC, Intel Xeon).", "r²SCAN+rVV10 relaxations and responses to fields and strains, for 3 phases, in our DFT code (96 atoms): 3,643 s on 16 vCPUs (AMD EPYC).", "the phases relaxed again in r²SCAN, in our DFT code, with steps from PET-MAD (96 atoms): 211 s on 8 vCPUs (Intel Xeon).", "r²SCAN relaxations and responses to fields and strains, for 3 phases, in our DFT code (96 atoms): 5,941 s on 16 vCPUs (Intel Xeon).", "the phases relaxed again in PBEsol, in our DFT code, with steps from PET-MAD (96 atoms): 203 s on 8 vCPUs (Intel Xeon).", "PBEsol relaxations and responses to fields and strains, for 3 phases, in our DFT code (96 atoms): 1,276 s on 16 vCPUs (AMD EPYC).", "the phases relaxed again in LDA, in our DFT code, with steps from PET-MAD (96 atoms): 191 s on 8 vCPUs (Intel Xeon).", "LDA relaxations and responses to fields and strains, for 3 phases, in our DFT code (96 atoms): 2,212 s on 16 vCPUs (Intel Xeon).", "HSE06 relaxations and responses to fields and strains, for 3 phases, in our DFT code (96 atoms): 501 s on one H100."]}